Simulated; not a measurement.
{"formula": "AgIn4AlSe8", "space_group": "P-42m", "property": "Pockels effect", "method": {"name": "r²SCAN perturbation theory for χ⁽²⁾, the Raman tensors and the Born charges, and r²SCAN+rVV10 finite displacements for the vibrations at Γ, in a clamped cell at 0 K and at low optical frequency", "program": "The DFT code, with our own scripts for combining those by Veithen, Gonze and Ghosez's formula", "known_error": "In our tests on three crystals whose gaps in r²SCAN are under 1.5 eV, CdSe's r was 0.9 times the measured one, GaAs's 1.4 times, and CuCl's had the wrong sign."}, "notes": ["r is in Voigt's notation, with x, y and z along a, b and c. Symmetry gives the entries that aren't listed, and all change sign in the inverted crystal.", "Each largest value is over all polarisations of the light and directions of the field. The field's sense, which isn't given, is the one that makes r positive, and its parts' signs follow that.", "A field E changes the refractive index n by −n³rE/2.", "The remaining notes are on the crystal's structure and ground state.", "r²SCAN+rVV10 puts Cu's and Ag's filled d levels too high, so such a compound's gap is typically 0.6 to 1.1 eV too narrow, and can close."], "structure": {"cell": {"a": 5.8, "c": 11.512}, "sites": [["Ag", "1a", 0, 0, 0], ["In", "4m", 0, 0.5, 0.2527], ["Al", "1b", 0.5, 0.5, 0.5], ["Se", "4n", 0.2423, 0.2423, 0.3992], ["Se", "4n", 0.2727, 0.2727, 0.8792]], "relaxed_in": "r²SCAN+rVV10", "starting_structure": "a calculated one, made by putting other elements into a structure from the Materials Project or the Crystallography Open Database and relaxing it with the learned potential PET-OMat"}, "values": {"largest_r_pm_per_V": 5.58, "largest_n3r_pm_per_V": 101, "largest_n3r_over_the_permittivity_along_the_field_pm_per_V": 9.42, "of_the_largest_r": {"light_polarised": "at θ = 50° from z and φ = 45° from x", "field": "at θ = 65° from z and φ = 45° from x", "electrons_part_pm_per_V": 3.74, "ions_part_pm_per_V": 1.84, "clamped_permittivity_along_the_field": 10.8, "vibrations_that_give_most": [{"frequency_cm-1": 72, "part_pm_per_V": 1.11, "kinetic_energy": "58% on Se and 35% on In"}, {"frequency_cm-1": 140, "part_pm_per_V": 0.7, "kinetic_energy": "50% on Se, 39% on Ag and 11% on In"}, {"frequency_cm-1": 33, "part_pm_per_V": 0.57, "kinetic_energy": "47% on Ag, 40% on Se and 12% on In"}]}, "of_the_largest_n3r_over_the_permittivity": {"light_polarised": "at θ = 53° from z and φ = 45° from x", "field": "at θ = 55° from z and φ = 45° from x", "refractive_index": 2.628, "r_pm_per_V": 5.51, "electrons_part_pm_per_V": 3.78, "ions_part_pm_per_V": 1.73, "clamped_permittivity_along_the_field": 10.6, "vibrations_that_give_most": [{"frequency_cm-1": 72, "part_pm_per_V": 0.98, "kinetic_energy": "58% on Se and 35% on In"}, {"frequency_cm-1": 140, "part_pm_per_V": 0.62, "kinetic_energy": "50% on Se, 39% on Ag and 11% on In"}]}, "r_pm_per_V": {"r41": 5.13, "r63": 4.03}, "electrons_parts_pm_per_V": {"r41": 3.29, "r63": 3.25}, "ions_parts_pm_per_V": {"r41": 1.85, "r63": 0.78}, "refractive_indices_for_light_polarised": {"across c": 2.632, "along c": 2.62}}, "ground_state": {"method": "r²SCAN+rVV10", "program": "dft", "energy_above_hull_meV_per_atom": 12, "magnetic_order": "none"}, "notes_on_the_results": {"notes": ["The electrons' response keeps r²SCAN's own gap, which is about 0.8 eV on its k-mesh, though a mesh can miss the band edges. The cell is clamped, as above its acoustic resonances, so the part that a piezoelectric strain adds is left out.", "The product n³r is largest for about the same light and field as r."]}, "run_times": {"this_property": ["r²SCAN DFPT Raman tensors and χ⁽²⁾ with their ground state (14 atoms, 32 k-points, 600-point k-mesh for the density and further k-points of its own for the field's response): 8.2 min on 16 vCPUs (AMD EPYC).", "r²SCAN+rVV10 finite-difference Γ-point phonons with their ground state (14 atoms, 64 k-points): 1.9 min on 16 vCPUs (AMD EPYC).", "r²SCAN DFPT permittivity and Born charges with their ground state (14 atoms, 64 k-points, 216-point k-mesh for the density and further k-points of its own for the field's response): 2.0 min on 16 vCPUs (AMD EPYC).", "Together these used 3.2 vCPU-hours."]}}